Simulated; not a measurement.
{"film": "amorphous In–Ga–Zn oxide (In:Ga:Zn = 2:3:1)", "defect": "an oxygen vacancy", "method": "Plane-wave PAW DFT in VASP 6.6.1, with the potentials In_d, Ga_d_GW, Zn, O and H, at 450 eV, in a periodic amorphous cell of about 72 metal atoms, made self-consistent at the one k-point (¼, ¼, ¼). Each run begins with a rough one in PBEsol, which in a charged cell gives a BRMIX warning, as it starts from neutral atoms. Every run is a single point at a structure that r²SCAN relaxed in our DFT code, in a cell that a learned potential had quenched. A defect's structure is a minimum from a search about one site. It needn't be the lowest there, nor its charge the stable one. The cell has one defect for about 100 O, and a uniform background cancels any charge. Its O are matched to the perfect film's by the least movement, which also names any vacant site, and a distance from the defect is from the nearest of that site and its H. r²SCAN and LAK are meta-GGAs, and HSE06 is a screened hybrid. A quadrupole coupling, as NMR sees it, is C_Q = eQV_zz/h, where V_zz is the largest principal value in size of the electric field gradient at the nucleus, with the atoms at rest and no spin. η is that tensor's asymmetry, from 0 to 1, and near 1 the sign of C_Q means little. Q is 2.85783 for ²H, −25.58 for ¹⁷O, 772 for ¹¹⁵In, 107 for ⁷¹Ga and 122 for ⁶⁷Zn, in mb (Pyykkö, Mol. Phys. 116, 1328, 2018), the last good to 8%. The cores are frozen, so their polarisation is left out. The atoms described are any H, any hydroxyl's O, the nearest metal to any H on metal and, where electrons are trapped, the nearby metal or pair of metals whose spheres gain most s electrons in r²SCAN. Beside an H, those must also match the metals that hold the electrons in our DFT code. If that leaves no O or no metal, the most changed one is added, which is that within 4 Å whose 1s level the defect moves most, up or down. In, Ga and Zn count as bonded to O within 2.65, 2.35 and 2.5 Å, and to H within 2.45, 2.2 and 2.25, and H to O within 1.3.", "film's_making": "The film is modelled by 8 cubic, periodic and stoichiometric cells of 174 atoms, with no surface and no hydrogen of their own. A learned potential cooled each from a melt, at 10 K/ps from 1,900 to 700 K, at no pressure. r²SCAN relaxed the cells to zero pressure, though a cube keeps a shear stress of about 1 GPa, and aged them: it put a vacancy (neutral, and +2) or a proton at each O, or a hydride beside each metal atom, relaxed, undid that and relaxed again, and kept any form that was over 0.04 eV lower with no O–O or metal–metal bond. A wider search can still find lower ones. A sputtered or ALD film isn't made so, and its structure may differ.", "known_errors": "Against PySCF's r²SCAN with all electrons in 11 small molecules, the gradients at In, Ga and Zn were on average 10 to 12% too small with the usual potentials, and 2 to 4% with semicore ones, which free the next s and p shells. With either they were about 4% too small at O, and 3% too large at H. In four cells of amorphous InGaZnO₄, semicore potentials raised In's by 10%, Ga's by 9% and Zn's by 4%. No value here is corrected for that. In five defects' cells with the usual potentials, a cutoff of 600 eV or four k-points moved an element's in r²SCAN by under 1% on average. No larger cell was tried, and no second code has repeated a film.", "lab_check": "Against seven measured couplings of Zn, Ga and O in crystalline oxides and hydroxides, r²SCAN's median miss was 20%, which misses our bar of 15%, LAK's 20% and HSE06's 18%. r²SCAN's were 20 to 26% too small at three Ga, 43% at the one Zn, and up to 17% too large at three O. With semicore potentials, which we tried afterwards, its median miss was 18%. We found none at In or H, or in a film.", "series": "Quadrupole couplings: oxygen vacancies in amorphous In–Ga–Zn oxide (In:Ga:Zn = 2:3:1)", "cell": {"name": "cell 8, site 137", "atoms_with_no_defect": "In24 Ga36 Zn12 O102", "side_Å": 12.92, "film's_density_g/cm³": 5.81}, "charge": "0", "metals_about_the_vacant_site_in_the_perfect_film": "In2Ga2", "atoms_within_4_Å_of_the_defect_or_described_below,_by_their_numbers_in_this_cell,_xyz_in_Å": "the vacant site: 0.00 0.00 0.00; In 4: -1.53 0.70 0.88; Ga 55: -1.12 -1.36 -0.82; O 112: 1.89 1.02 -0.33; Ga 26: 0.90 1.20 -1.83; O 148: -0.15 -0.31 -2.38; In 9: 2.20 -0.81 0.58; O 136: -2.10 1.96 -0.77; O 78: -2.82 -0.52 -0.90; O 76: 1.17 -2.01 1.96; O 150: 2.13 -1.87 -1.27; O 77: -1.38 -2.75 0.79; O 84: -0.94 2.14 2.25; O 99: 2.60 0.52 2.29; O 108: 0.25 2.96 -1.99; In 1: 1.13 1.92 2.81; O 90: -3.06 -0.36 1.97; O 152: -1.19 -2.99 -1.75; Ga 49: 0.71 -1.22 3.53; Ga 52: -2.36 -2.03 2.22; Ga 44: -1.21 3.55 -0.95; O 123: 1.76 3.24 1.26; O 133: 2.09 0.92 -3.25", "about_this_form": ["In r²SCAN this form's highest filled level lies 0.3 to 0.7 eV under the conduction edge. "], "nuclei": [{"nucleus": "¹⁷O of atom 148", "is": "the most changed O within 4 Å", "neighbours_(and_how_many_O_each_metal_has)": "Ga at 1.91 Å (4 O), Ga at 2.12 Å (4 O), In at 2.15 Å (5 O), In at 2.57 Å (6 O)", "from_the_defect_Å": 2.4, "in_the_perfect_film": "Ga at 2.01 Å (5 O), Ga at 2.03 Å (5 O), In at 2.10 Å (5 O), In at 2.39 Å (6 O)", "moved_from_there_Å": 0.21, "in_the_perfect_film_in_r²SCAN": {"C_Q_MHz": 2.15, "η": 0.92}, "C_Q_MHz": {"r²SCAN": 3.63, "LAK": 3.41, "HSE06": 3.73}, "η": {"r²SCAN": 0.39, "LAK": 0.4, "HSE06": 0.42}}, {"nucleus": "¹¹⁵In of atom 4", "is": "a metal with a share of the trapped electrons", "neighbours": "O at 2.08, 2.16, 2.16 and 2.51 Å; nearest metal Ga at 2.71 Å", "from_the_defect_Å": 1.9, "in_the_perfect_film": "O at 2.05, 2.12, 2.14, 2.21 and 2.23 Å; nearest metal Ga at 3.03 Å", "moved_from_there_Å": 0.43, "s_electrons_gained_in_r²SCAN": 0.12, "in_the_perfect_film_in_r²SCAN": {"C_Q_MHz": 335, "η": 0.46}, "C_Q_MHz": {"r²SCAN": -193, "LAK": -198, "HSE06": -209}, "η": {"r²SCAN": 0.55, "LAK": 0.45, "HSE06": 0.49}}, {"nucleus": "⁷¹Ga of atom 55", "is": "a metal with a share of the trapped electrons", "neighbours": "O at 1.88, 1.89, 2.12 and 2.14 Å; nearest metal In at 2.71 Å", "from_the_defect_Å": 1.95, "in_the_perfect_film": "O at 1.86, 1.87, 1.94, 2.03 and 2.09 Å; nearest metal In at 3.03 Å", "moved_from_there_Å": 0.17, "s_electrons_gained_in_r²SCAN": 0.08, "in_the_perfect_film_in_r²SCAN": {"C_Q_MHz": -19.8, "η": 0.54}, "C_Q_MHz": {"r²SCAN": -18.9, "LAK": -19.8, "HSE06": -19.7}, "η": {"r²SCAN": 0.69, "LAK": 0.71, "HSE06": 0.69}}], "other_atoms_within_4_Å": {"columns": "the atom (and its neighbours), its distance from the defect in Å, C_Q in MHz in the perfect film in r²SCAN, the same here in r²SCAN, LAK and HSE06, and η here in r²SCAN", "rows": ["O 112 (InGa2, was In2Ga2) 2.17 3.54 5.43 5.05 5.68 0.42", "Ga 26 (4 O, was 5 O) 2.36 -7.1 13.9 13.9 14.2 0.83", "In 9 (5 O, was 6 O) 2.42 167 154 152 162 0.76", "O 136 (InGa2) 2.98 5.81 5.56 5.18 5.81 0.52", "O 78 (InGa3, was InGa2) 3.00 4.01 4.38 4.17 4.56 0.79", "O 76 (In2Ga) 3.04 5.52 5.90 5.50 6.16 0.22", "O 150 (In2Ga) 3.10 4.56 5.14 4.71 5.44 0.12", "O 77 (In2Ga2) 3.18 2.91 2.57 2.46 2.60 0.90", "O 84 (In3) 3.25 5.72 5.48 5.05 5.73 0.42", "O 99 (In2Ga) 3.50 4.80 4.69 4.42 4.84 0.79", "O 108 (Ga3) 3.57 4.82 4.36 4.07 4.58 0.53", "In 1 (5 O) 3.59 293 290 285 303 0.50", "O 90 (In2Ga) 3.66 6.39 6.34 5.96 6.55 0.37", "O 152 (InGa2) 3.67 5.37 5.59 5.24 5.84 0.36", "Ga 49 (4 O) 3.80 -29.9 -30.0 -30.2 -31.5 0.33", "Ga 52 (4 O) 3.82 11.5 -12.2 -12.2 -12.7 0.87", "Ga 44 (4 O, was 5 O) 3.87 25.9 28.6 28.6 29.5 0.35", "O 123 (InGa2) 3.90 5.24 5.75 5.35 5.97 0.68", "O 133 (In2Ga) 3.97 3.46 3.83 3.57 4.06 0.84"]}, "run_times": ["r²SCAN ground state, with core levels and field gradients, in VASP, 2 runs (173 to 174 atoms): 607 to 685 s each on 16 vCPUs (Intel Xeon).", "LAK ground state, with core levels and field gradients, in VASP (173 atoms): 766 s on 16 vCPUs (Intel Xeon).", "HSE06 ground state, with core levels and field gradients, in VASP (173 atoms): 4,378 s on 16 vCPUs (AMD EPYC)."]}